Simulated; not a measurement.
{"formula": "Sc4Ni2PtAu", "space_group": "R-3m", "property": "orbital make-up of the electronic states", "method": {"name": "r²SCAN, with Löwdin's projections of the states", "program": "our DFT code", "known_error": "In our tests on 61 crystals, our DFT code and VASP agreed within 0.05 eV on a centre and 1 point on a share nine times in ten, but another choice of orbitals often changes a share by 10 to 60% of itself, and typically moves a centre by 0.1 eV, or by 0.3 for an early metal's d and 0.7 for a metal's p."}, "notes": ["Our DFT code projects the states on free atoms' orbitals, made orthogonal by Löwdin's method, and our own script averages over energy, so counts and shares are approximate.", "A shell's centre is the mean energy of the middle 80% of its filled states, over all its element's atoms, and its marks are the means around their 10% and 90% points. Its count includes its share of the bonds, so a formally empty shell has one too.", "Energies are from the Fermi level, and states are counted down to −12 eV, or −17 for Sc 3d. A shell may have gaps between its marks, so its centre is a mean and needn't be a level. Weight in a distant band can pull a mark far out, and the centre too.", "Densities of states are of both spins, and are converged to about 5%, except beside narrow peaks and in dips. Those at the Fermi level are averaged over about 0.1 eV, so beside a steep edge they take in its tail.", "The rest of the states lies in shells that aren't named, such as most elements' outer s, or in no orbital, as between the atoms. Most metals' empty p shells aren't projected on, so their neighbours' counts and shares take in part of that weight.", "The d shell of Sc is wide enough to take in part of the neighbours' states, so its weight in the filled states and at the Fermi level can be too high.", "These states are calculated without spin–orbit coupling, which would split Au 5d and Pt 5d."], "caution": "The crystal's structure or ground state is in some doubt; see the notes after the results.", "values": {"filled_shells": {"Sc 3d": {"electrons_per_atom": 1.9, "centre_eV": -2.44, "lower_mark_eV": -5.2, "upper_mark_eV": -0.4}, "Ni 3d": {"electrons_per_atom": 8.9, "centre_eV": -1.88, "lower_mark_eV": -2.5, "upper_mark_eV": -1.1}, "Pt 5d": {"electrons_per_atom": 8.9, "centre_eV": -4.16, "lower_mark_eV": -4.6, "upper_mark_eV": -2.8}, "Au 5d": {"electrons_per_atom": 9.5, "centre_eV": -5.58, "lower_mark_eV": -5.9, "upper_mark_eV": -4.7}}, "states_at_the_fermi_level_per_eV_per_atom": 0.57, "mean_states_per_eV_per_atom_in_ranges_from_the_fermi_level": {"−1.5 to 0 eV": 0.61, "−0.3 to 0 eV": 0.59, "0 to 0.3 eV": 0.61, "0 to 1.5 eV": 0.98}, "shares_at_the_fermi_level_percent": {"Sc 3d": 44, "Ni 3d": 20, "Pt 5d": 3, "Au 5d": 2, "the rest": 31}, "states_at_the_fermi_level_per_eV_per_atom_of_its_element": {"Sc 3d": 0.5, "Ni 3d": 0.44, "Pt 5d": 0.14, "Au 5d": 0.096}}, "structure": {"cell": {"a": 4.591, "c": 22.582}, "sites": [["Sc", "6c", 0, 0, 0.1227], ["Sc", "6c", 0, 0, 0.3734], ["Ni", "6c", 0, 0, 0.2527], ["Pt", "3a", 0, 0, 0], ["Au", "3b", 0, 0, 0.5]], "relaxed_in": "r²SCAN", "starting_structure": "a calculated one from the Alexandria database"}, "ground_state": {"method": "r²SCAN", "program": "our DFT code", "energy_above_hull_meV_per_atom": 24, "magnetic_order": "antiferromagnetic", "kind_of_order_is_decided_in_this_method": false}, "notes_on_the_results": {"notes": ["Within 1.5 eV of the Fermi level the density of states, per eV and atom and averaged over about 0.1 eV, is highest (1.44) at +1.20 eV. Within 1.5 eV of the Fermi level it is lowest (0.49) at −1.10 eV.", "The remaining notes are on the crystal's structure and ground state.", "The magnetic order is undecided, since the lowest states are too close to rank with confidence. Only some starts reach its moments, and DFT often gives such a metal moments that the real one lacks, so this one's may not be real."]}, "run_times": {"this_property": ["Our DFT code, r²SCAN single point with density of states (8 atoms, 9×9×9 k-mesh, 17×17×17 k-mesh for the density of states, spin-polarised): 2.0 min on 16 vCPUs (AMD EPYC)."]}}